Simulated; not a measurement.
{"formula": "C16H12Br2CuN4", "space_group": "P-1", "property": "effective masses", "method": {"name": "r²SCAN+rVV10 without spin–orbit coupling or phonons, as the bare bands' conductivity masses, averaged over each edge's carriers at 300 K", "program": "The DFT code and BoltzTraP2 26.3.1"}, "notes": ["A carrier's mass is the harmonic mean over directions.", "The distance to the next band is the least at one k-point, among the states within 0.1 eV of the edge.", "The moments are held in their order, which a real crystal may have lost at 300 K. Another order, even of nearly the same energy, can halve or double a heavy mass.", "Values are capped at 50 mₑ. A heavier mass is only rough, and the interpolation's noise can make it far too light.", "Coordinates of k are in the reciprocal axes of the conventional cell.", "The remaining notes are on the crystal's structure and ground state.", "r²SCAN binds monovalent Cu in halides too weakly against divalent Cu and the metal, by 0.3 to 0.5 eV for each Cu atom in our tests against measurement. So it makes the real CuCl, CuBr and CuI unstable, and halides with less Cu too stable.", "Without a U, the gap in r²SCAN+rVV10 of a compound with moments on an open d shell can be several times too narrow.", "r²SCAN+rVV10 can choose the wrong magnetic order, or give one to a crystal that really has none."], "caution": "Some of these results are doubtful; see the notes after them.", "values": {"electron_mass_mₑ": "over 50", "electron_masses_by_direction_mₑ": {"at 7° from b": "over 50", "at 9° from the normal to the bc plane": "over 50", "normal to the ab plane": "over 50"}, "electron_density_of_states_mass_mₑ": 19, "effective_density_of_conduction_states_at_300_K_per_cm3": 2e+21, "conduction_bottom_at": "zone-boundary point k = (0.5, 0, 0)", "distance_to_the_next_conduction_band_of_its_spin_eV": 0.93, "hole_mass_mₑ": "over 50", "hole_masses_by_direction_mₑ": {"at 11° from [110]": 38, "at 4° from [1−10]": "over 50", "at 2° from the normal to the ab plane": "over 50"}, "hole_density_of_states_mass_mₑ": 12, "effective_density_of_valence_states_at_300_K_per_cm3": 1e+21, "valence_top_at": "zone-boundary point k = (0.5, −0.5, 0)", "distance_to_the_next_valence_band_of_its_spin_eV": 0.24}, "structure": {"cell": {"a": 7.906, "b": 9.053, "c": 10.665, "alpha": 91.64, "beta": 94.15, "gamma": 96.57}, "sites": [["Cu", "2i", 0.2135, 0.2175, 0.2688], ["C", "2i", 0.0318, 0.7768, 0.1511], ["C", "2i", 0.0489, 0.9309, 0.1769], ["C", "2i", 0.1684, 0.76, 0.8512], ["C", "2i", 0.1717, 0.5978, 0.8328], ["C", "2i", 0.1715, 0.7022, 0.1811], ["C", "2i", 0.2326, 0.9991, 0.9112], ["C", "2i", 0.2495, 0.9484, 0.5788], ["C", "2i", 0.2685, 0.8005, 0.557], ["C", "2i", 0.2964, 0.8646, 0.913], ["C", "2i", 0.3253, 0.9317, 0.262], ["C", "2i", 0.3257, 0.7791, 0.2369], ["C", "2i", 0.3826, 0.1989, 0.6698], ["C", "2i", 0.3848, 0.0438, 0.6405], ["C", "2i", 0.4226, 0.7464, 0.596], ["C", "2i", 0.4669, 0.0215, 0.3237], ["C", "2i", 0.4788, 0.7156, 0.2717], ["N", "2i", 0.0337, 0.8272, 0.8131], ["N", "2i", 0.0742, 0.9743, 0.8504], ["N", "2i", 0.1901, 0.0034, 0.2316], ["N", "2i", 0.4478, 0.1667, 0.3454], ["H", "2i", 0.0862, 0.2799, 0.8942], ["H", "2i", 0.0992, 0.5558, 0.7456], ["H", "2i", 0.1153, 0.5407, 0.9116], ["H", "2i", 0.1313, 0.9922, 0.5493], ["H", "2i", 0.1656, 0.5834, 0.1617], ["H", "2i", 0.1657, 0.7234, 0.5116], ["H", "2i", 0.2829, 0.1093, 0.9486], ["H", "2i", 0.2687, 0.2493, 0.6409], ["H", "2i", 0.3035, 0.5726, 0.8344], ["H", "2i", 0.4195, 0.8398, 0.9516], ["H", "2i", 0.4411, 0.631, 0.5783], ["H", "2i", 0.4813, 0.5979, 0.251], ["Br", "2i", 0.1786, 0.4056, 0.4235], ["Br", "2i", 0.3339, 0.3518, 0.0831]], "relaxed_in": "r²SCAN+rVV10", "starting_structure": "a measured one from the Crystallography Open Database"}, "ground_state": {"method": "r²SCAN+rVV10", "program": "dft", "energy_above_hull_meV_per_atom": 227, "magnetic_order": "antiferromagnetic"}, "notes_on_the_results": {"notes": ["The conduction band comes within 0.02 eV of its bottom at the zone-boundary point k = (0.5, −0.5, 0) too.", "Electrons, whose edge lies at the zone-boundary point k = (0.5, 0, 0): 280 mₑ at 7° from b, 610 at 9° from the normal to the bc plane and 11000 normal to the ab plane, with a harmonic mean of 560. Their band comes within 0.02 eV of that edge at the zone-boundary point k = (0.5, −0.5, 0), where the gap counts as direct. Their density-of-states mass, with all bands and valleys, is 18.5 mₑ. At the edge's own wavevector, the next band of its spin lies 0.93 eV higher. Among the states within 0.1 eV of the edge, that vertical distance is no smaller.", "Holes, whose edge lies at the zone-boundary point k = (0.5, −0.5, 0): 38.0 mₑ at 11° from [110], 63 at 4° from [1−10] and 180 at 2° from the normal to the ab plane, with a harmonic mean of 63. Their density-of-states mass, with all bands and valleys, is 11.7 mₑ. At the edge's own wavevector, the next band of its spin lies 0.25 eV lower. Among the states within 0.1 eV of the edge, that vertical distance falls to about 0.24 eV.", "HSE06 puts the valence top at zone-boundary point k = (0.5, 0, 0), so the holes' masses may differ from these.", "The gap of these bands, 1.08 eV, is well under HSE06's, 2.80, but HSE06 can overstate the gaps of such compounds, so either may be the nearer.", "The remaining notes are on the crystal's structure and ground state.", "Its volume ends 5% smaller than in the measured structure from which it began. The calculation leaves out thermal and zero-point expansion.", "The spins lie 7.2 Å or more apart and hardly couple, so they would be paramagnetic at all but the lowest temperatures."], "on_the_method": {"known_error": "We have no test on magnets or on crystals of molecules or on bands as narrow as its electrons' and holes', whose masses depend strongly on the functional, and whose real carriers often hop as small polarons."}}, "run_times": {"this_property": ["r²SCAN+rVV10 single point with band energies, 4 runs (70 atoms, 60 k-points, spin-polarised): from 91 s (bands at 37 k-points) to 6.6 min (bands at 320 k-points) on 16 vCPUs, summing to 21 min.", "BoltzTraP2, band interpolation and Boltzmann transport (70 atoms, 10 bands, 37 irreducible k-points): 2 s on 4 vCPUs (Intel Xeon).", "Together these used 5.6 vCPU-hours."]}}